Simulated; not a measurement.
{"material": "amorphous SiO₂/largely crystalline HfO₂ with an oxide layer of 50% Pr and 50% W", "family": "dipole layers between amorphous silica and largely crystalline hafnia", "design": {"dopant": "Pr", "codopant": "W", "share": 50}, "added_cations_1e14_per_cm2": {"Pr": 3.63, "W": 3.63}, "method": "Learned potentials made this structure. NEP89 quenched the two films, and PET-MAD relaxed them, and then, with every mass set to 25 u, melted the middle of the stack at 5000 K, held it at 3200 K for 4.5 ps, cooled it to 1400 K in 9 ps and then to 100 K, and relaxed it. r²SCAN in our DFT code at 500 eV (PAW, Γ point, dipole correction) then relaxed it for up to 12 steps, towards 0.12 eV/Å. Atoms tagged 0 stayed where the potentials put them, and those tagged 2 moved as one body. The undoped stacks' and crystalline oxides' values were calculated beforehand in our DFT code, with the same PAW files. A threshold shift is the vacuum step of a blank, which is the same stack with a layer of HfO₂, less this stack's. The learned potential is poor for open 4f shells, so it melted La in place of Pr, and only the DFT relaxation tells the two apart. There Pr is trivalent, with its 4f electrons held in the core, so their levels are left out of the gap.", "check_against_measurements": "This method missed its check: for six elements, differences between mean shifts were 0.32 V off, where 0.25 was allowed and predicting no change gives 0.44. That supports a large change's direction, and not its size. The other quantities are unchecked. No measured shift was compared for Pr. No measured shift was compared for W.", "limits": "There is no silicon channel, gate metal or fixed charge, and the layer was put at the interface by hand. The potentials have no explicit long-range electrostatics. PET-MAD's energies favour large dipoles more than r²SCAN's do, so it probably exaggerates differences between layers. The slab's free faces can set its gap. The melt's height is fixed by an assumed volume for each oxide, which the added thickness mostly repeats.", "note": "This is one small glass. Its step scatters from glass to glass by 0.6 to 1.2 V, depending on the layer, so only the mean of many is a prediction. A state's shares are as our DFT code divides it among the atoms, and another division would give other shares.", "caution": "Some of these results are doubtful; see the notes after them.", "zero_of_the_shifts": "The blank only adds HfO₂ to HfO₂, which should shift nothing, yet its vacuum step lies 0.26 ± 0.05 V from that of the stack with no layer, for an unknown cause. So the zero of these shifts is unsure by about that much, and those from the blank were mostly more negative than the measured ones.", "threshold_shift_of_all_cells_V": {"mean": -0.408, "standard_error": 0.081, "cells": 127, "mean_from_the_stack_with_no_layer": -0.145}, "r2SCAN": {"vacuum_step_hafnia_less_silica_eV": -1.368, "slab_gap_eV": 2.343, "highest_filled_state_shares": {"O": 0.93, "Si": 0.07, "Hf": 0.0, "W": 0.0, "Pr": 0.0}, "lowest_empty_state_shares": {"O": 0.41, "Si": 0.0, "Hf": 0.04, "W": 0.53, "Pr": 0.02}, "threshold_shift_V": -0.176, "largest_force_left_eV_per_angstrom": 0.109, "dopants": {"Pr": {"effective_coordination_number": 5.64, "oxygen_bond_angstrom": 2.421, "share_of_its_oxygens_on_Si": 0.26, "share_of_its_oxygens_on_Hf": 0.61}, "W": {"effective_coordination_number": 4.03, "oxygen_bond_angstrom": 1.801, "share_of_its_oxygens_on_Si": 0.17, "share_of_its_oxygens_on_Hf": 0.5}}, "Si_O_Si_bridges": 44, "oxygens_on_one_Si": 8, "O_O_bonds": 0}, "structure_from_the_learned_potentials": {"cell_angstrom": [10.5, 10.5, 30.0], "elements": "O Si Si Si O O O Si O O O O O O O Si O O Si Si O O Si O O Si O O Si O Si O Si O Si O O O Si O O O O O Si Si O O O Si O O O O Si O O Si O O O O O Si O Si O Si Si Si O O O O O Hf O Hf O O Hf Hf Hf Hf Hf O O O Hf O O O O Hf O Hf O O O O O O O O O O O O O Hf O Hf Hf O Hf Hf O O O O Hf Hf O O O Hf O O Hf O Hf Hf Hf O O O Hf O O O O Hf O O O W O O O Pr O O Pr O Pr O O O Pr O W O W O O O O O O W", "tags": "11101010011010101100010010001110100001111110111101101010100001010011101011112111111121212122222122121222122212212221111121112221112222112212212111111111111111111111111111", "positions_angstrom": [[1.582, 9.753, 12.161], [6.411, 9.314, 10.41], [2.34, 9.537, 13.544], [6.634, 8.382, 7.414], [5.551, 1.372, 12.459], [3.826, 2.789, 8.729], [7.359, 0.031, 10.857], [9.465, 2.589, 8.182], [0.504, 2.255, 7.718], [9.361, 7.509, 10.924], [0.085, 5.42, 10.063], [0.215, 10.23, 7.676], [6.775, 7.982, 11.253], [9.564, 5.928, 5.995], [4.922, 9.788, 10.82], [0.152, 10.073, 6.04], [6.59, 2.307, 19.516], [6.566, 3.259, 10.902], [8.408, 1.641, 5.745], [4.251, 2.934, 7.19], [5.741, 6.997, 7.416], [3.773, 10.244, 13.19], [5.97, 5.375, 7.337], [7.142, 5.053, 6.273], [5.295, 5.706, 11.038], [5.689, 0.572, 6.007], [8.088, 7.968, 6.871], [10.138, 7.206, 8.305], [0.176, 3.856, 10.431], [2.559, 7.939, 13.782], [6.485, 4.795, 10.388], [8.391, 1.663, 7.38], [3.145, 2.773, 10.212], [6.766, 9.087, 8.856], [2.854, 0.858, 6.053], [1.548, 0.157, 5.381], [4.211, 0.313, 5.337], [1.587, 3.187, 10.046], [0.034, 7.057, 9.858], [1.528, 10.107, 14.786], [3.718, 3.85, 11.243], [1.225, 0.543, 9.852], [2.577, 6.267, 10.537], [4.683, 4.481, 6.89], [0.741, 9.84, 10.825], [3.664, 5.485, 11.284], [7.765, 5.519, 11.085], [9.551, 2.818, 9.808], [3.076, 2.492, 6.128], [6.676, 2.516, 12.343], [9.168, 4.064, 14.671], [6.43, 4.784, 8.773], [0.917, 8.416, 10.081], [9.149, 4.119, 7.786], [8.031, 7.03, 11.646], [2.651, 0.53, 7.663], [3.673, 5.734, 12.961], [9.586, 7.378, 6.772], [9.504, 0.503, 5.347], [8.792, 3.213, 5.346], [6.974, 1.133, 5.157], [3.399, 1.366, 10.966], [6.045, 9.573, 6.502], [4.378, 0.44, 11.854], [5.433, 1.809, 7.044], [8.686, 4.574, 6.292], [9.827, 10.437, 11.335], [8.435, 0.221, 12.029], [2.67, 6.385, 14.079], [1.196, 0.878, 8.297], [8.256, 9.608, 13.222], [10.424, 8.464, 5.874], [5.142, 2.908, 17.464], [1.031, 10.087, 20.378], [6.792, 7.535, 19.154], [1.614, 3.674, 18.922], [10.2, 1.358, 23.028], [4.905, 3.556, 19.618], [10.258, 6.573, 19.452], [8.561, 2.066, 20.768], [5.011, 8.507, 19.158], [10.482, 1.305, 20.35], [10.19, 8.524, 20.319], [8.229, 3.615, 19.302], [6.7, 5.137, 24.417], [8.333, 4.997, 20.918], [4.952, 9.089, 24.781], [1.51, 2.17, 21.202], [4.952, 7.721, 23.311], [8.48, 2.992, 17.501], [3.196, 3.886, 22.831], [6.7, 6.605, 23.022], [10.204, 3.886, 22.834], [10.2, 5.135, 24.42], [3.198, 1.357, 23.026], [6.793, 6.296, 20.77], [4.948, 3.84, 24.781], [1.453, 9.086, 24.783], [10.23, 3.804, 19.748], [10.199, 6.605, 23.026], [6.606, 4.931, 18.959], [1.452, 3.839, 24.793], [1.45, 1.028, 24.843], [8.45, 1.032, 24.842], [4.971, 7.646, 21.096], [8.447, 6.284, 24.84], [6.707, 3.884, 22.834], [4.951, 1.03, 24.835], [3.267, 2.359, 19.01], [4.951, 2.471, 23.31], [6.708, 9.134, 22.828], [10.434, 6.899, 17.473], [1.45, 7.72, 23.308], [1.449, 6.282, 24.84], [8.451, 7.722, 23.309], [10.339, 5.461, 21.093], [4.693, 2.359, 21.202], [8.557, 7.534, 21.239], [4.173, 10.303, 18.391], [3.494, 4.993, 18.864], [10.2, 10.382, 24.414], [3.067, 6.477, 17.357], [8.688, 6.031, 17.223], [1.063, 2.743, 14.51], [3.202, 6.606, 23.026], [6.703, 10.386, 24.413], [10.202, 9.135, 22.827], [5.835, 10.159, 20.398], [3.23, 6.223, 20.746], [4.942, 7.386, 17.42], [1.45, 2.473, 23.317], [8.452, 2.475, 23.315], [3.2, 10.382, 24.412], [8.456, 3.84, 24.792], [1.292, 7.327, 21.262], [0.636, 1.741, 18.533], [3.199, 5.134, 24.418], [6.704, 1.356, 23.023], [8.882, 10.201, 20.45], [4.952, 6.282, 24.843], [8.454, 9.089, 24.784], [6.79, 6.321, 17.34], [3.2, 9.134, 22.826], [4.998, 5.165, 20.947], [5.375, 0.805, 16.002], [7.307, 0.581, 19.928], [10.46, 3.767, 12.067], [1.746, 4.825, 20.658], [6.295, 4.985, 15.968], [7.11, 2.694, 15.846], [6.502, 3.582, 13.548], [9.883, 7.768, 15.399], [5.991, 5.809, 13.925], [7.051, 7.786, 15.628], [3.264, 0.574, 20.757], [2.681, 1.441, 16.486], [3.201, 7.589, 19.263], [3.499, 6.044, 15.421], [0.662, 10.342, 16.762], [1.286, 5.206, 17.56], [4.236, 1.306, 17.249], [1.716, 7.815, 16.919], [0.206, 4.064, 13.858], [8.043, 6.985, 13.276], [8.115, 1.719, 12.616], [7.432, 0.172, 18.273], [1.2, 5.632, 14.095], [8.725, 10.103, 15.754], [10.089, 8.766, 18.289], [8.443, 8.624, 14.831]]}, "structure_after_r2SCAN": {"cell_angstrom": [10.5, 10.5, 30.0], "elements": "O Si Si Si O O O Si O O O O O O O Si O O Si Si O O Si O O Si O O Si O Si O Si O Si O O O Si O O O O O Si Si O O O Si O O O O Si O O Si O O O O O Si O Si O Si Si Si O O O O O Hf O Hf O O Hf Hf Hf Hf Hf O O O Hf O O O O Hf O Hf O O O O O O O O O O O O O Hf O Hf Hf O Hf Hf O O O O Hf Hf O O O Hf O O Hf O Hf Hf Hf O O O Hf O O O O Hf O O O W O O O Pr O O Pr O Pr O O O Pr O W O W O O O O O O W", "tags": "11101010011010101100010010001110100001111110111101101010100001010011101011112111111121212122222122121222122212212221111121112221112222112212212111111111111111111111111111", "positions_angstrom": [[2.075, 9.566, 11.96], [6.646, 9.291, 10.432], [2.584, 9.552, 13.484], [6.634, 8.382, 7.414], [5.832, 1.395, 12.439], [3.826, 2.789, 8.729], [7.722, -0.048, 10.768], [9.465, 2.589, 8.182], [0.504, 2.255, 7.718], [9.712, 7.436, 11.037], [0.43, 5.422, 9.938], [0.215, 10.23, 7.676], [7.079, 7.922, 11.162], [9.564, 5.928, 5.995], [5.211, 9.765, 10.986], [0.152, 10.073, 6.04], [7.164, 2.504, 19.25], [6.9, 3.2, 10.83], [8.408, 1.641, 5.745], [4.251, 2.934, 7.19], [5.741, 6.997, 7.416], [3.994, 10.361, 13.288], [5.97, 5.375, 7.337], [7.142, 5.053, 6.273], [5.671, 5.585, 11.228], [5.689, 0.572, 6.007], [8.088, 7.968, 6.871], [10.138, 7.206, 8.305], [0.329, 3.882, 10.412], [2.875, 7.981, 13.835], [6.762, 4.743, 10.35], [8.391, 1.663, 7.38], [3.288, 2.748, 10.254], [6.766, 9.087, 8.856], [2.854, 0.858, 6.053], [1.548, 0.157, 5.381], [4.211, 0.313, 5.337], [1.715, 3.112, 10.191], [0.214, 7.046, 9.795], [1.584, 10.143, 14.56], [3.946, 3.835, 11.222], [1.309, 0.545, 9.846], [3.085, 6.307, 10.351], [4.683, 4.481, 6.89], [1.027, 9.761, 10.793], [3.997, 5.471, 11.246], [8.111, 5.503, 10.833], [9.665, 2.864, 9.808], [3.076, 2.492, 6.128], [6.991, 2.495, 12.292], [9.422, 4.275, 14.659], [6.43, 4.784, 8.773], [1.123, 8.391, 9.934], [9.149, 4.119, 7.786], [8.298, 6.945, 11.587], [2.651, 0.53, 7.663], [3.906, 5.761, 12.901], [9.586, 7.378, 6.772], [9.504, 0.503, 5.347], [8.792, 3.213, 5.346], [6.974, 1.133, 5.157], [3.624, 1.342, 10.984], [6.045, 9.573, 6.502], [4.619, 0.467, 11.916], [5.433, 1.809, 7.044], [8.686, 4.574, 6.292], [10.192, 10.298, 11.548], [8.721, 0.155, 12.006], [3.007, 6.423, 14.081], [1.196, 0.878, 8.297], [8.399, 9.556, 13.18], [10.424, 8.464, 5.874], [5.571, 3.084, 17.256], [1.644, 10.375, 20.205], [7.356, 7.704, 19.037], [2.178, 3.899, 18.868], [10.811, 1.693, 22.869], [5.484, 3.766, 19.444], [10.954, 6.88, 19.286], [9.126, 2.334, 20.52], [5.577, 8.681, 19.026], [11.056, 1.569, 20.237], [10.822, 8.81, 20.106], [8.845, 3.879, 18.979], [7.311, 5.472, 24.258], [8.882, 5.23, 20.708], [5.562, 9.424, 24.622], [2.113, 2.485, 21.017], [5.562, 8.056, 23.152], [9.07, 2.981, 17.305], [3.806, 4.222, 22.672], [7.31, 6.94, 22.863], [10.814, 4.221, 22.675], [10.81, 5.471, 24.261], [3.809, 1.692, 22.867], [7.35, 6.494, 20.654], [5.558, 4.175, 24.622], [2.063, 9.421, 24.624], [10.786, 4.112, 19.587], [10.81, 6.94, 22.868], [7.095, 5.074, 18.809], [2.063, 4.174, 24.634], [2.06, 1.364, 24.684], [9.06, 1.367, 24.683], [5.542, 7.924, 20.971], [9.057, 6.619, 24.681], [7.318, 4.22, 22.675], [5.562, 1.365, 24.676], [3.835, 2.481, 18.855], [5.561, 2.806, 23.151], [7.318, 9.469, 22.669], [10.96, 7.067, 17.303], [2.06, 8.056, 23.149], [2.06, 6.617, 24.682], [9.061, 8.058, 23.15], [10.833, 5.786, 20.93], [5.323, 2.631, 21.052], [9.245, 7.748, 21.076], [4.687, 10.471, 18.329], [4.005, 5.13, 18.778], [10.811, 10.718, 24.255], [3.588, 6.623, 17.277], [9.234, 5.989, 17.416], [1.144, 2.717, 14.445], [3.812, 6.941, 22.867], [7.313, 10.721, 24.254], [10.813, 9.47, 22.668], [6.421, 10.41, 20.24], [3.776, 6.45, 20.665], [5.478, 7.486, 17.338], [2.06, 2.808, 23.158], [9.063, 2.81, 23.156], [3.81, 10.717, 24.254], [9.066, 4.175, 24.633], [1.914, 7.68, 21.122], [1.16, 2.005, 18.411], [3.81, 5.47, 24.259], [7.314, 1.692, 22.864], [9.484, 10.459, 20.261], [5.562, 6.618, 24.684], [9.064, 9.424, 24.625], [7.328, 6.446, 17.239], [3.81, 9.469, 22.667], [5.566, 5.42, 20.789], [5.873, 0.916, 15.949], [7.883, 0.816, 19.711], [10.584, 3.958, 12.056], [2.26, 5.13, 20.578], [6.816, 5.093, 15.909], [7.478, 2.824, 15.75], [6.848, 3.587, 13.478], [10.248, 7.654, 15.244], [6.2, 5.79, 13.853], [7.49, 7.901, 15.638], [3.855, 0.818, 20.648], [3.142, 1.447, 16.338], [3.766, 7.754, 19.138], [3.993, 6.098, 15.33], [0.975, 10.732, 16.62], [1.813, 5.369, 17.455], [4.688, 1.441, 17.151], [2.244, 7.911, 16.763], [0.441, 4.154, 13.842], [8.235, 6.862, 13.207], [8.411, 1.666, 12.562], [7.989, 0.285, 18.086], [1.569, 5.615, 14.165], [9.223, 10.111, 15.63], [10.651, 9.007, 18.063], [8.856, 8.637, 14.752]]}, "notes_on_the_results": {"known_limit": "Where our DFT code holds a lanthanide's 4f shell in the core, it uses pslibrary's PAW files with an added f projector. That projector was set by agreement with VASP, so a repeat in VASP isn't wholly independent. "}, "run_times": ["melt and quench of 2 cells with the learned potential PET-MAD, 64 runs (170 atoms): 2,576 to 5,684 s each on 4 vCPUs (AMD EPYC, Intel Xeon).", "r²SCAN relaxation in our DFT code, 128 runs (170 atoms): 158 to 1,750 s each on 16 vCPUs (AMD EPYC, Intel Xeon).", "HSE06 single point in our DFT code, 4 runs (170 atoms): 580 to 999 s each on 16 vCPUs (AMD EPYC, Intel Xeon)."]}